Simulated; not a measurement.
{"series": "desorption of a radical, as the reaction changes (crystal: InP; face: (001)-2×4 with mixed dimers; cover of the other sites: none; other atom's group: nothing; at a surface In atom)", "what_changes": "the reaction", "about": "These values are gathered from the members' own records, and the series may have further members that aren't given here. A pair of members is compared in the methods that have both. The methods disagree on it if two put it in opposite orders, each by more than any stated margin, and it's otherwise too close to tell if one is within that margin. Signs are counted likewise. A percentage is null where the mean size is within the margin. Agreement between methods doesn't show that they're right.", "quantities": [{"quantity": "the desorption energy, in eV", "methods_and_checks": ["Plane-wave PAW DFT on slabs in the DFT code, with no zero-point terms. A learned potential proposed the structures, r²SCAN+rVV10 converged them, and any other method is a single point on those. Too few measurements were found to check this sort of step. Against the measured barrier to methyl's desorption from GaAs(001), whose face and coverage needn't be ours, r²SCAN+rVV10 was 0.37 eV too low (19% of its size). On the same structures the error was 0.26 eV (13%) in HSE06-D3(BJ), 0.36 eV (18%) in rev-vdW-DF2, 0.74 eV (38%) in RPBE. RPBE has no dispersion term, so can put a state that dispersion binds, as it does a large adsorbed molecule, far too high. The methods' agreement is therefore also counted without it."], "members": [{"member": "CH₃* → CH₃(g)", "r²SCAN+rVV10": 1.11, "HSE06-D3(BJ)": 1.13, "rev-vdW-DF2": 1.3, "RPBE": 1.14}, {"member": "Cl* → Cl(g)", "r²SCAN+rVV10": 2.81, "HSE06-D3(BJ)": 2.7, "rev-vdW-DF2": 2.78, "RPBE": 2.63}, {"member": "C₂H₅* → C₂H₅(g)", "r²SCAN+rVV10": 0.92, "HSE06-D3(BJ)": 0.96, "rev-vdW-DF2": 1.06, "RPBE": 0.8}, {"member": "H* → H(g)", "note": "The program warned of one of its states in rev-vdW-DF2 and RPBE.", "r²SCAN+rVV10": 1.53, "HSE06-D3(BJ)": 1.37, "rev-vdW-DF2": 1.67, "RPBE": 1.55}], "agreement": {"margin": 0.03, "all methods but RPBE": {"on_each_member's_sign": {"agree": 4, "disagree": 0}, "on_each_pair's_order": {"agree": 6, "disagree": 0}}, "all methods": {"on_each_member's_sign": {"agree": 4, "disagree": 0}, "on_each_pair's_order": {"agree": 6, "disagree": 0}}, "HSE06-D3(BJ) against r²SCAN+rVV10": {"on_each_member's_sign": {"agree": 4, "disagree": 0}, "on_each_pair's_order": {"agree": 6, "disagree": 0}, "mean_difference": -0.0525, "mean_absolute_difference_as_percent_of_the_mean_size": 5.2, "mean_absolute_difference_in_changes_between_members_as_percent_of_their_mean_size": 12.0}, "rev-vdW-DF2 against r²SCAN+rVV10": {"on_each_member's_sign": {"agree": 4, "disagree": 0}, "on_each_pair's_order": {"agree": 6, "disagree": 0}, "mean_difference": 0.11, "mean_absolute_difference_as_percent_of_the_mean_size": 7.8, "mean_absolute_difference_in_changes_between_members_as_percent_of_their_mean_size": 10.8}, "RPBE against r²SCAN+rVV10": {"on_each_member's_sign": {"agree": 4, "disagree": 0}, "on_each_pair's_order": {"agree": 6, "disagree": 0}, "mean_difference": -0.0625, "mean_absolute_difference_as_percent_of_the_mean_size": 5.5, "mean_absolute_difference_in_changes_between_members_as_percent_of_their_mean_size": 12.6}}}]}